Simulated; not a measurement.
{"formula": "Ba2InAsS5", "space_group": "Cmc2_1", "property": "band gap under pressure", "method": {"name": "r²SCAN+rVV10, from cells of slightly less and more volume with the shape and atoms relaxed, at 0 K", "program": "dft", "known_error": "In our tests of r²SCAN on nine mostly stiff crystals without moments, the gap's dE/d ln V was on average 1.0 eV from the measured one and its dE/dP 7 meV per GPa, though a soft crystal's error per GPa can be many times that."}, "notes": ["The remaining notes are on the crystal's structure and ground state.", "The gap in r²SCAN+rVV10 is typically 20 to 30% too narrow, by our tests."], "caution": "Some of these results are doubtful; see the notes after them.", "structure": {"cell": {"a": 4.073, "b": 18.028, "c": 12.615}, "sites": [["Ba", "4a", 0, 0.114, 0], ["Ba", "4a", 0, 0.1327, 0.3904], ["As", "4a", 0, 0.2243, 0.6716], ["In", "4a", 0, 0.4357, 0.2366], ["S", "4a", 0, 0.0431, 0.6294], ["S", "4a", 0, 0.2836, 0.0458], ["S", "4a", 0, 0.3082, 0.3194], ["S", "4a", 0, 0.3475, 0.6921], ["S", "4a", 0, 0.4974, 0.905]], "relaxed_in": "r²SCAN+rVV10", "starting_structure": "a guess, made by putting other elements into a known structure and scaling its cell"}, "values": {"gap_slope_with_pressure_meV_per_GPa": 8.6, "gap_slope_with_log_volume_eV": -0.42, "least_direct_gap_slope_with_log_volume_eV": -0.73, "hydrostatic_bulk_modulus_GPa": 49.1}, "ground_state": {"method": "r²SCAN+rVV10", "program": "dft", "energy_above_hull_meV_per_atom": 50, "band_gap_eV": 1.53, "magnetic_order": "none"}, "notes_on_the_results": {"notes": ["With 2% less and more volume (steps of 0.02 in ln V), and the shape and atoms relaxed, the pressure changes by +1.03 and −0.94 GPa, which is a bulk modulus of 49.1 GPa. Each 1% of volume changes a by 0.25%, b by 0.40% and c by 0.36%.", "The r²SCAN+rVV10 gap changes by +8 meV when squeezed and by −9 meV when stretched, so dE/d ln V is −0.42 eV and dE/dP is 8.6 meV per GPa.", "The least direct gap changes by +11 meV when squeezed and by −18 meV when stretched, so its dE/d ln V is −0.73 eV and its dE/dP is 14.8 meV per GPa. The two sides differ, so that slope is rough.", "A small strain leads to a lower energy, so the structure may be unstable, and these results are for it with its symmetry kept.", "A slope of under 1 eV in the volume is within the method's error, so even its sign is unsure."]}, "run_times": {"this_property": ["r²SCAN+rVV10 relaxation in a fixed cell, 6 runs (18 atoms, 80 k-points): from 17 s (1 step) to 42 s (6 steps) on 16 vCPUs (AMD EPYC), summing to 2.8 min.", "r²SCAN+rVV10 single point with band energies, 3 runs (18 atoms, bands at 56 k-points): from 16 s (24 k-points) to 26 s (20 k-points) on 16 vCPUs (AMD EPYC), summing to 63 s.", "Together these used 62 vCPU-minutes."]}}